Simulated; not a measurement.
{"formula": "FePd5Cu4", "space_group": "P4/mmm", "property": "plasma frequency and Fermi velocity", "method": {"name": "r²SCAN", "program": "The DFT code and BoltzTraP2 26.3.1", "known_error": "In our tests on 28 metals, its plasma frequencies missed the measured ones by 13% in the median and were mostly too high, most of all in the magnets Fe and FeSn, at 1.7 and 2.6 times the measured."}, "notes": ["BoltzTraP2 interpolated the bands from 156 irreducible k-points. The sums over the Fermi surface are at 300 K, without spin–orbit coupling. The plasma frequency is Drude's, unscreened. All electrons are taken to have one mean free path λ, which isn't calculated. Correlations that make electrons heavier are left out.", "These are the figures of the magnetic order that is given, and can change much with that order.", "The remaining notes are on the crystal's structure and ground state.", "r²SCAN puts the magnetic metals Cr, Fe and Co too low in energy beside many of their compounds, so one that has been made can seem unstable, most of all where that element is among its competing phases.", "r²SCAN can give a metal moments that are too large, or that the real one lacks, and can choose the wrong order."], "caution": "The crystal's structure or ground state is in some doubt; see the notes after the results.", "structure": {"cell": {"a": 3.02, "c": 14.651}, "sites": [["Fe", "1a", 0, 0, 0], ["Pd", "1d", 0.5, 0.5, 0.5], ["Pd", "2h", 0.5, 0.5, 0.1003], ["Pd", "2h", 0.5, 0.5, 0.3006], ["Cu", "2g", 0, 0, 0.203], ["Cu", "2g", 0, 0, 0.4009]], "relaxed_in": "r²SCAN", "starting_structure": "a calculated one from the Open Quantum Materials Database"}, "values": {"plasma_frequency_eV": 4.89, "rms_fermi_velocity_1e5_m_per_s": 5.93, "resistivity_times_mean_free_path_1e-16_ohm_m2": 14.4, "lowest_plasma_frequency_eV": 4.79, "highest_plasma_frequency_eV": 4.94, "resistivity_times_mean_free_path_along_best_axis_1e-16_ohm_m2": 13.7, "resistivity_times_mean_free_path_along_worst_axis_1e-16_ohm_m2": 16.1, "spin_polarisation_of_current_percent": 52}, "ground_state": {"method": "r²SCAN", "program": "dft", "energy_above_hull_meV_per_atom": 14, "magnetic_order": "ferromagnetic", "kind_of_order_is_decided_in_this_method": false}, "notes_on_the_results": {"notes": ["The plasma frequency is 4.94 eV in the ab plane and 4.79 along c, with a root mean square of 4.89.", "The resistivity times λ is 13.7 × 10⁻¹⁶ Ω m² in the ab plane and 16.1 along c, with a harmonic mean of 14.4.", "The mean plasma frequency is 4.27 eV for the majority spin and 2.40 eV for the minority spin, which add in squares. In these sums the two spins have 0.11 and 0.24 states per eV and atom, with root-mean-square velocities of 9.26 and 3.50 × 10⁵ m/s. With one relaxation time, the current's spin polarisation is 52%, in favour of the majority spin.", "The remaining notes are on the crystal's structure and ground state.", "The magnetic order is undecided, since the lowest states are too close to rank with confidence."]}, "run_times": {"this_property": ["r²SCAN single point with band energies, 3 runs (10 atoms, 676 k-points, spin-polarised): from 19 s (bands at 70 k-points) to 37 s (bands at 320 k-points) on 16 vCPUs (AMD EPYC), summing to 79 s.", "BoltzTraP2, band interpolation and Boltzmann transport, 2 runs (10 atoms): 19 s (16 bands, 70 irreducible k-points) and 24 s (17 bands, 156 irreducible k-points) on 4 vCPUs (AMD EPYC).", "Together these used 24 vCPU-minutes."]}}